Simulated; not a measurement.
{"formula": "NaSi3BO8", "space_group": "P-1", "property": "infrared spectrum", "method": {"name": "r²SCAN, from the harmonic vibrations at Γ and the Born charges", "program": "dft", "known_error": "In our tests of r²SCAN on 200 measured infrared and Raman lines of 41 crystals, half of the frequencies were within 1.6% and nine in ten within 7%, soft ones worst, but no intensity was compared with a measurement."}, "notes": ["By symmetry, the optical modes are 39Ag, seen in Raman spectra alone; and 36Au, seen in infrared spectra alone.", "Only a few kinds of bond are examined in naming a mode's motion, so it may also stretch others.", "The lines are at their harmonic, transverse frequencies. Stability away from Γ wasn't calculated. Intensities are areas, averaged over directions and for a mole of the formula as it's written. A relative one has the largest as 100, and is null where symmetry forbids the line. Only the main shares of the kinetic energy are given.", "The remaining notes are on the crystal's structure and ground state.", "The gap in r²SCAN is typically 20 to 30% too narrow, by our tests."], "structure": {"cell": {"a": 6.818, "b": 7.194, "c": 7.441, "alpha": 115.37, "beta": 100.68, "gamma": 107.03}, "sites": [["Na", "2i", 0.1322, 0.2629, 0.2483], ["Si", "2i", 0.2096, 0.8161, 0.1964], ["Si", "2i", 0.3192, 0.8028, 0.6009], ["Si", "2i", 0.3541, 0.5471, 0.8192], ["B", "2i", 0.2216, 0.173, 0.8523], ["O", "2i", 0.0035, 0.143, 0.8722], ["O", "2i", 0.2035, 0.7085, 0.3491], ["O", "2i", 0.2119, 0.9427, 0.7492], ["O", "2i", 0.2349, 0.6506, 0.982], ["O", "2i", 0.2721, 0.2801, 0.7303], ["O", "2i", 0.2748, 0.571, 0.6101], ["O", "2i", 0.3827, 0.3103, 0.0735], ["O", "2i", 0.4181, 0.0619, 0.3256]], "relaxed_in": "r²SCAN", "starting_structure": "a measured one from the Crystallography Open Database"}, "values": {"infrared_active_lines": 36, "strongest_line_cm-1": 966, "its_intensity_km_per_mol": 2003, "total_intensity_km_per_mol": 10278, "highest_polar_longitudinal_frequency_cm-1": 1252, "lines": [{"frequency_cm-1": 84, "symmetry": "Ag", "relative_intensity": null, "raman_active": true, "kinetic_energy": "Na 61%, O 31%"}, {"frequency_cm-1": 101, "symmetry": "Au", "relative_intensity": 2, "raman_active": false, "kinetic_energy": "Na 57%, O 39%"}, {"frequency_cm-1": 104, "symmetry": "Ag", "relative_intensity": null, "raman_active": true, "kinetic_energy": "O 76%"}, {"frequency_cm-1": 114, "symmetry": "Au", "relative_intensity": 2, "raman_active": false, "kinetic_energy": "O 64%, Na 32%"}, {"frequency_cm-1": 115, "symmetry": "Ag", "relative_intensity": null, "raman_active": true, "kinetic_energy": "O 55%, Na 35%"}, {"frequency_cm-1": 138, "symmetry": "Ag", "relative_intensity": null, "raman_active": true, "kinetic_energy": "O 78%, Si 20%"}, {"frequency_cm-1": 156, "symmetry": "Ag", "relative_intensity": null, "raman_active": true, "kinetic_energy": "O 84%"}, {"frequency_cm-1": 183, "symmetry": "Au", "relative_intensity": 3, "raman_active": false, "kinetic_energy": "Na 59%, O 35%"}, {"frequency_cm-1": 183, "symmetry": "Ag", "relative_intensity": null, "raman_active": true, "kinetic_energy": "Na 57%, O 27%"}, {"frequency_cm-1": 191, "symmetry": "Au", "relative_intensity": 1, "raman_active": false, "kinetic_energy": "O 54%, Na 37%"}, {"frequency_cm-1": 197, "symmetry": "Ag", "relative_intensity": null, "raman_active": true, "kinetic_energy": "O 56%, Si 33%"}, {"frequency_cm-1": 197, "symmetry": "Ag", "relative_intensity": null, "raman_active": true, "kinetic_energy": "Na 79%"}, {"frequency_cm-1": 207, "symmetry": "Ag", "relative_intensity": null, "raman_active": true, "kinetic_energy": "O 64%, Si 19%, Na 16%"}, {"frequency_cm-1": 208, "symmetry": "Au", "relative_intensity": 0, "raman_active": false, "kinetic_energy": "O 48%, Na 40%"}, {"frequency_cm-1": 224, "symmetry": "Ag", "relative_intensity": null, "raman_active": true, "kinetic_energy": "O 67%, Si 21%"}, {"frequency_cm-1": 232, "symmetry": "Au", "relative_intensity": 2, "raman_active": false, "kinetic_energy": "O 50%, Na 41%"}, {"frequency_cm-1": 244, "symmetry": "Au", "relative_intensity": 0, "raman_active": false, "kinetic_energy": "O 79%, Si 18%"}, {"frequency_cm-1": 248, "symmetry": "Ag", "relative_intensity": null, "raman_active": true, "kinetic_energy": "O 49%, Si 32%"}, {"frequency_cm-1": 272, "symmetry": "Au", "relative_intensity": 0, "raman_active": false, "kinetic_energy": "O 90%"}, {"frequency_cm-1": 290, "symmetry": "Ag", "relative_intensity": null, "raman_active": true, "kinetic_energy": "O 86%"}, {"frequency_cm-1": 296, "symmetry": "Au", "relative_intensity": 0, "raman_active": false, "kinetic_energy": "O 81%, Si 18%"}, {"frequency_cm-1": 306, "symmetry": "Ag", "relative_intensity": null, "raman_active": true, "kinetic_energy": "O 77%, Si 20%"}, {"frequency_cm-1": 309, "symmetry": "Au", "relative_intensity": 0, "raman_active": false, "kinetic_energy": "O 92%"}, {"frequency_cm-1": 315, "symmetry": "Ag", "relative_intensity": null, "raman_active": true, "kinetic_energy": "O 76%, Si 16%"}, {"frequency_cm-1": 326, "symmetry": "Ag", "relative_intensity": null, "raman_active": true, "kinetic_energy": "O 84%"}, {"frequency_cm-1": 338, "symmetry": "Au", "relative_intensity": 1, "raman_active": false, "kinetic_energy": "O 82%, Si 16%"}, {"frequency_cm-1": 352, "symmetry": "Au", "relative_intensity": 3, "raman_active": false, "kinetic_energy": "O 87%"}, {"frequency_cm-1": 375, "symmetry": "Au", "relative_intensity": 14, "raman_active": false, "kinetic_energy": "O 61%, Si 37%"}, {"frequency_cm-1": 394, "symmetry": "Ag", "relative_intensity": null, "raman_active": true, "kinetic_energy": "O 75%, Si 23%"}, {"frequency_cm-1": 406, "symmetry": "Ag", "relative_intensity": null, "raman_active": true, "kinetic_energy": "O 80%, Si 19%"}, {"frequency_cm-1": 411, "symmetry": "Au", "relative_intensity": 7, "raman_active": false, "kinetic_energy": "O 73%, Si 26%"}, {"frequency_cm-1": 426, "symmetry": "Ag", "relative_intensity": null, "raman_active": true, "kinetic_energy": "O 66%, Si 30%"}, {"frequency_cm-1": 430, "symmetry": "Au", "relative_intensity": 5, "raman_active": false, "kinetic_energy": "O 83%, Si 16%"}, {"frequency_cm-1": 440, "symmetry": "Ag", "relative_intensity": null, "raman_active": true, "kinetic_energy": "O 73%, Si 21%"}, {"frequency_cm-1": 446, "symmetry": "Au", "relative_intensity": 10, "raman_active": false, "kinetic_energy": "O 77%, Si 16%"}, {"frequency_cm-1": 455, "symmetry": "Au", "relative_intensity": 15, "raman_active": false, "kinetic_energy": "O 54%, Si 44%"}, {"frequency_cm-1": 465, "symmetry": "Au", "relative_intensity": 5, "raman_active": false, "kinetic_energy": "O 73%, Si 24%"}, {"frequency_cm-1": 467, "symmetry": "Ag", "relative_intensity": null, "raman_active": true, "kinetic_energy": "O 68%, Si 28%"}, {"frequency_cm-1": 497, "symmetry": "Au", "relative_intensity": 6, "raman_active": false, "kinetic_energy": "O 74%, Si 22%"}, {"frequency_cm-1": 500, "symmetry": "Ag", "relative_intensity": null, "raman_active": true, "kinetic_energy": "O 87%"}, {"frequency_cm-1": 517, "symmetry": "Ag", "relative_intensity": null, "raman_active": true, "kinetic_energy": "O 73%, Si 25%"}, {"frequency_cm-1": 531, "symmetry": "Au", "relative_intensity": 6, "raman_active": false, "kinetic_energy": "O 81%, Si 18%"}, {"frequency_cm-1": 540, "symmetry": "Ag", "relative_intensity": null, "raman_active": true, "kinetic_energy": "O 85%"}, {"frequency_cm-1": 579, "symmetry": "Ag", "relative_intensity": null, "raman_active": true, "kinetic_energy": "O 67%, Si 32%"}, {"frequency_cm-1": 612, "symmetry": "Au", "relative_intensity": 4, "raman_active": false, "kinetic_energy": "O 58%, Si 36%"}, {"frequency_cm-1": 637, "symmetry": "Ag", "relative_intensity": null, "raman_active": true, "kinetic_energy": "O 52%, Si 44%"}, {"frequency_cm-1": 640, "symmetry": "Au", "relative_intensity": 24, "raman_active": false, "kinetic_energy": "O 64%, Si 31%"}, {"frequency_cm-1": 684, "symmetry": "Au", "relative_intensity": 10, "raman_active": false, "kinetic_energy": "Si 58%, O 42%"}, {"frequency_cm-1": 707, "symmetry": "Ag", "relative_intensity": null, "raman_active": true, "kinetic_energy": "Si 57%, O 37%"}, {"frequency_cm-1": 724, "symmetry": "Au", "relative_intensity": 5, "raman_active": false, "kinetic_energy": "Si 54%, O 36%"}, {"frequency_cm-1": 749, "symmetry": "Ag", "relative_intensity": null, "raman_active": true, "kinetic_energy": "Si 52%, O 40%"}, {"frequency_cm-1": 778, "symmetry": "Au", "relative_intensity": 3, "raman_active": false, "kinetic_energy": "Si 74%, O 25%"}, {"frequency_cm-1": 811, "symmetry": "Ag", "relative_intensity": null, "raman_active": true, "kinetic_energy": "Si 71%, O 25%"}, {"frequency_cm-1": 859, "symmetry": "Au", "relative_intensity": 11, "raman_active": false, "kinetic_energy": "B 58%, Si 27%"}, {"frequency_cm-1": 878, "symmetry": "Ag", "relative_intensity": null, "raman_active": true, "kinetic_energy": "B 63%, Si 23%"}, {"frequency_cm-1": 896, "symmetry": "Ag", "relative_intensity": null, "raman_active": true, "kinetic_energy": "B 58%, O 22%, Si 20%", "motion": "stretches B–O"}, {"frequency_cm-1": 921, "symmetry": "Au", "relative_intensity": 13, "raman_active": false, "kinetic_energy": "B 66%, Si 17%, O 17%", "motion": "stretches B–O"}, {"frequency_cm-1": 944, "symmetry": "Au", "relative_intensity": 41, "raman_active": false, "kinetic_energy": "B 43%, O 39%, Si 18%", "motion": "stretches B–O"}, {"frequency_cm-1": 956, "symmetry": "Ag", "relative_intensity": null, "raman_active": true, "kinetic_energy": "O 59%, Si 21%, B 20%"}, {"frequency_cm-1": 966, "symmetry": "Au", "relative_intensity": 100, "raman_active": false, "kinetic_energy": "O 70%, Si 24%"}, {"frequency_cm-1": 973, "symmetry": "Ag", "relative_intensity": null, "raman_active": true, "kinetic_energy": "O 55%, B 27%, Si 18%"}, {"frequency_cm-1": 1001, "symmetry": "Ag", "relative_intensity": null, "raman_active": true, "kinetic_energy": "O 59%, Si 30%"}, {"frequency_cm-1": 1001, "symmetry": "Au", "relative_intensity": 58, "raman_active": false, "kinetic_energy": "O 65%, Si 33%"}, {"frequency_cm-1": 1018, "symmetry": "Ag", "relative_intensity": null, "raman_active": true, "kinetic_energy": "O 69%, Si 30%"}, {"frequency_cm-1": 1026, "symmetry": "Au", "relative_intensity": 57, "raman_active": false, "kinetic_energy": "O 70%, Si 27%"}, {"frequency_cm-1": 1037, "symmetry": "Ag", "relative_intensity": null, "raman_active": true, "kinetic_energy": "O 68%, Si 19%"}, {"frequency_cm-1": 1048, "symmetry": "Au", "relative_intensity": 22, "raman_active": false, "kinetic_energy": "O 69%, Si 18%"}, {"frequency_cm-1": 1060, "symmetry": "Ag", "relative_intensity": null, "raman_active": true, "kinetic_energy": "O 72%, Si 16%"}, {"frequency_cm-1": 1120, "symmetry": "Au", "relative_intensity": 22, "raman_active": false, "kinetic_energy": "O 66%, B 22%"}, {"frequency_cm-1": 1130, "symmetry": "Ag", "relative_intensity": null, "raman_active": true, "kinetic_energy": "O 75%, Si 15%"}, {"frequency_cm-1": 1134, "symmetry": "Au", "relative_intensity": 37, "raman_active": false, "kinetic_energy": "O 77%, Si 17%"}, {"frequency_cm-1": 1161, "symmetry": "Ag", "relative_intensity": null, "raman_active": true, "kinetic_energy": "O 78%, Si 18%"}, {"frequency_cm-1": 1168, "symmetry": "Au", "relative_intensity": 4, "raman_active": false, "kinetic_energy": "O 75%, Si 23%"}, {"frequency_cm-1": 1174, "symmetry": "Ag", "relative_intensity": null, "raman_active": true, "kinetic_energy": "O 79%, Si 15%"}, {"frequency_cm-1": 1176, "symmetry": "Au", "relative_intensity": 19, "raman_active": false, "kinetic_energy": "O 79%, Si 15%"}]}, "ground_state": {"method": "r²SCAN", "program": "dft", "energy_above_hull_meV_per_atom": 0, "magnetic_order": "none"}, "notes_on_the_results": {"notes": ["The Born charges, as means over directions and each element's atoms, are 1.14 for Na, 3.26 for Si, 2.59 for B and −1.69 for O. A line's dipole needn't follow from the mean Born charges, since their principal values run from −2.90 to −1.05 for O."]}, "run_times": {"this_property": ["r²SCAN DFPT Γ-point phonons, permittivity and Born charges with their ground state (26 atoms, 36 k-points, further k-points of its own for the field's response): 57 s on 16 vCPUs (AMD EPYC)."]}}